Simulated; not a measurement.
{"material": "amorphous Hf₆₄Ta₃₆ oxide", "family": "amorphous high-κ oxides", "design": {"base": "Hf", "second": "Ta", "second_percent": 36, "third": null, "third_percent": 0, "fourth": null, "fourth_percent": 0, "nitrogen": 0}, "nominal_atomic_percent": {"Hf": 20.13, "O": 68.55, "Ta": 11.32}, "method": "One cell of this glass, which learned potentials quenched from the melt and DFT then relaxed. One cell's values scatter about the glass's. Springs kept the hot anions from pairing. So fast a quench leaves more disorder than a real glass has, and the composition may really crystallise or unmix. VASP then calculated the cells in r²SCAN+rVV10 at one k-point, without spin. A cell counts as relaxed if no force is over 0.15 eV/Å. A learned potential proposes how the ions follow a strain or a field, and directions in which it slides are pinned. That can leave one cell's modulus a fifth too high. The moduli are Voigt's averages, an upper bound. Neighbours are counted within 1.32 times the cation's usual distance to its three nearest anions, and their means are over the cations. The mean bond length averages each kind of bond's median. The formation energy is from the elements' crystals and molecules, whose runs had their own cutoff and k-meshes, with no correction. The electrons' responses are plain r²SCAN's. The spectrum is of independent electrons on a finer mesh, with the empty bands raised by HSE06's shift. Tauc's line is fitted where α is 30,000 to 200,000 per cm, and no gap is given where it ends well below the cells' lowest transitions. The index is at 633 nm, from ε∞ in a finite field, with that spectrum's dispersion.", "check_against_measurements": {"summary": "Against measurements on dense films and bulk glasses of oxides and oxynitrides, this method's mean error, and its root-mean-square error in a change, were: density 1% low and 5% (45 cases); Young's modulus 18% low and 21% (29 cases); index 1% high and 3% (34 cases); dielectric constant κ 3% low and 37% (76 cases); Tauc gap 13% low and 23% (31 cases, and 1 with no value). Over amorphous materials of all sorts, they were 1% high and 2% for 50 bond lengths, and 1% high and 13% for 53 coordination numbers. No formation energy or thermal conductivity was compared.", "properties": {"density": {"bar": "met", "least_change_taken_as_resolved": "12%"}, "Young's modulus": {"bar": "missed, with an error in a change of 21% (23% among films), against a bar of 11% and 64% for predicting no change", "least_change_taken_as_resolved": "26%"}, "refractive index": {"bar": "missed, with an error in a change of 4.1% among films, against a bar of 3.5% and 19% for predicting no change", "least_change_taken_as_resolved": "7%"}, "dielectric constant κ": {"bar": "missed, with an error in a change of 37% (45% among films), against a bar of 15% and 90% for predicting no change", "least_change_taken_as_resolved": "57%"}, "Tauc gap": {"bar": "missed, with an error in a change of 23%, against a bar of 9% and 39% for predicting no change", "least_change_taken_as_resolved": "26%"}, "mean bond length": {"bar": "missed, with an error in a change of 2.7% among films, against a bar of 2% and 22% for predicting no change", "least_change_taken_as_resolved": "4%"}, "mean coordination number": {"bar": "missed, with an error in a change of 13% (15% among films), against a bar of 10% and 69% for predicting no change", "least_change_taken_as_resolved": "17%"}}}, "atoms_in_the_cell": {"Hf": 20, "O": 70, "Ta": 12}, "density_g_per_cm3": 8.747, "youngs_modulus_gpa": 106.248, "mean_coordination": 6.094, "mean_bond_length_angstrom": 2.056, "formation_energy_ev_per_atom": -3.43, "static_dielectric_constant": 18.583, "refractive_index": 2.094, "tauc_gap_ev": 4.899, "bulk_modulus_gpa": 88.051, "shear_modulus_gpa": 40.9, "electronic_dielectric_constant": 4.237, "hse06_gap_between_levels_at_gamma_ev": 4.777, "failures": [], "structure_from_the_learned_potential": {"cubic_cell_side_angstrom": 10.971, "positions_angstrom": {"Hf": [[9.385, 4.082, 5.123], [10.241, 2.457, 2.219], [1.472, 5.725, 5.055], [9.583, 1.231, 8.261], [4.895, 3.551, 0.313], [8.303, 1.063, 5.24], [5.92, 6.596, 10.196], [3.738, 6.114, 1.805], [0.365, 4.06, 7.696], [3.658, 3.369, 6.25], [9.441, 6.752, 7.821], [1.853, 0.161, 1.851], [1.23, 7.999, 2.79], [3.575, 9.761, 9.017], [6.732, 4.582, 7.374], [6.305, 1.456, 8.459], [1.04, 7.823, 10.585], [3.074, 2.784, 3.388], [0.672, 0.931, 5.106], [8.809, 9.408, 9.869]], "O": [[1.815, 9.296, 9.6], [3.018, 4.393, 4.592], [1.796, 10.4, 5.907], [6.898, 8.462, 10.55], [3.63, 3.955, 1.866], [8.39, 5.421, 6.45], [7.624, 5.977, 8.902], [7.746, 2.992, 5.485], [8.94, 10.376, 3.904], [0.471, 4.052, 5.57], [0.073, 6.931, 1.283], [10.88, 0.762, 1.213], [4.608, 7.896, 9.241], [6.82, 10.745, 0.876], [6.214, 2.582, 1.639], [4.113, 7.491, 4.704], [8.686, 1.042, 2.037], [2.172, 0.94, 0.044], [2.521, 7.591, 1.069], [3.207, 0.69, 8.422], [0.182, 4.134, 1.461], [5.316, 7.398, 1.143], [5.495, 4.938, 5.757], [10.138, 0.517, 6.382], [5.081, 5.536, 8.408], [5.563, 10.434, 8.176], [10.109, 7.796, 9.531], [2.253, 3.24, 7.735], [8.86, 2.893, 0.241], [9.047, 4.025, 3.015], [6.732, 0.79, 4.032], [7.393, 7.318, 4.178], [0.294, 2.29, 9.096], [1.282, 2.054, 2.839], [3.673, 0.915, 2.588], [5.294, 5.725, 3.074], [7.748, 0.832, 7.191], [7.968, 8.612, 8.113], [9.832, 3.012, 7.044], [0.179, 6.031, 7.081], [2.058, 6.498, 9.332], [6.562, 4.655, 10.756], [9.976, 4.942, 9.101], [4.574, 2.143, 4.66], [1.397, 7.805, 4.96], [4.268, 5.518, 10.939], [9.09, 9.362, 0.855], [5.353, 9.728, 2.751], [2.056, 6.147, 3.09], [5.931, 7.538, 6.572], [10.113, 8.401, 3.194], [7.997, 0.707, 9.722], [10.478, 5.851, 3.991], [2.859, 5.592, 6.702], [8.772, 5.644, 0.707], [4.227, 9.994, 10.932], [0.766, 9.423, 1.303], [2.663, 9.426, 3.355], [9.584, 7.987, 6.13], [3.339, 3.163, 10.094], [5.344, 2.869, 7.391], [4.596, 10.168, 5.427], [2.261, 2.061, 5.369], [5.757, 1.892, 10.307], [10.178, 10.525, 9.038], [3.199, 8.384, 7.242], [7.633, 3.246, 8.694], [9.971, 2.043, 4.28], [7.483, 9.725, 5.6], [0.498, 10.708, 3.489]], "Ta": [[2.196, 1.905, 9.424], [5.656, 6.497, 4.687], [2.859, 9.041, 5.296], [9.922, 10.32, 2.186], [5.62, 9.282, 0.925], [6.535, 9.174, 7.082], [8.456, 4.477, 10.191], [8.794, 8.516, 4.594], [5.01, 0.286, 3.936], [10.107, 5.491, 2.093], [3.471, 6.64, 8.147], [7.365, 1.527, 0.651]]}}, "structure_relaxed_by_dft": {"cubic_cell_side_angstrom": 10.921, "positions_angstrom": {"Hf": [[9.365, 4.085, 5.096], [10.19, 2.468, 2.186], [1.473, 5.704, 5.029], [9.49, 1.278, 8.233], [4.867, 3.55, 0.319], [8.255, 1.069, 5.22], [5.921, 6.554, 10.142], [3.722, 6.08, 1.812], [0.401, 4.061, 7.662], [3.681, 3.363, 6.219], [9.409, 6.738, 7.774], [1.861, 0.162, 1.84], [1.241, 7.991, 2.773], [3.541, 9.702, 8.999], [6.775, 4.455, 7.265], [6.225, 1.384, 8.447], [1.037, 7.76, 10.52], [3.067, 2.77, 3.38], [0.659, 0.965, 5.071], [8.755, 9.377, 9.794]], "O": [[1.761, 9.257, 9.529], [3.029, 4.389, 4.557], [1.777, 10.383, 5.893], [6.866, 8.434, 10.491], [3.583, 3.957, 1.851], [8.371, 5.424, 6.39], [7.618, 5.912, 8.833], [7.677, 3.029, 5.558], [8.907, 10.337, 3.892], [0.496, 4.012, 5.525], [0.077, 6.912, 1.269], [10.841, 0.78, 1.204], [4.59, 7.85, 9.21], [6.751, 10.707, 0.917], [6.178, 2.601, 1.665], [4.074, 7.442, 4.627], [8.647, 1.041, 2.038], [2.167, 0.912, 0.026], [2.529, 7.574, 1.061], [3.263, 0.697, 8.395], [0.152, 4.158, 1.446], [5.331, 7.327, 1.151], [5.447, 4.887, 5.744], [10.068, 0.559, 6.349], [5.082, 5.472, 8.365], [5.525, 10.342, 8.185], [10.066, 7.771, 9.479], [2.275, 3.211, 7.702], [8.83, 2.87, 0.251], [8.975, 4.029, 2.997], [6.705, 0.805, 3.989], [7.361, 7.255, 4.155], [0.288, 2.289, 9.041], [1.261, 2.061, 2.854], [3.682, 0.927, 2.557], [5.308, 5.634, 3.04], [7.668, 0.806, 7.155], [7.917, 8.545, 8.055], [9.793, 3.038, 7.009], [0.19, 6.011, 7.006], [2.035, 6.419, 9.301], [6.54, 4.609, 10.675], [9.976, 4.934, 9.062], [4.571, 2.134, 4.652], [1.392, 7.785, 4.932], [4.253, 5.51, 10.879], [9.05, 9.314, 0.829], [5.342, 9.64, 2.783], [2.019, 6.124, 3.062], [5.864, 7.477, 6.531], [10.073, 8.365, 3.156], [7.916, 0.671, 9.692], [10.401, 5.841, 4.016], [2.835, 5.549, 6.674], [8.705, 5.647, 0.69], [4.166, 9.927, 0.003], [0.774, 9.394, 1.284], [2.667, 9.432, 3.358], [9.561, 7.987, 6.113], [3.283, 3.178, 10.08], [5.338, 2.82, 7.368], [4.607, 10.109, 5.446], [2.276, 2.053, 5.338], [5.71, 1.892, 10.285], [10.117, 10.512, 8.97], [3.191, 8.331, 7.216], [7.667, 3.165, 8.669], [9.888, 2.068, 4.259], [7.442, 9.669, 5.557], [0.49, 10.668, 3.47]], "Ta": [[2.191, 1.901, 9.367], [5.621, 6.439, 4.651], [2.841, 9.01, 5.308], [9.874, 10.282, 2.164], [5.589, 9.215, 0.939], [6.47, 9.121, 7.03], [8.44, 4.456, 10.124], [8.757, 8.471, 4.57], [4.987, 0.274, 3.923], [10.018, 5.512, 2.099], [3.483, 6.564, 8.132], [7.314, 1.532, 0.663]]}}, "run_times": ["melt and quench on the learned potential PET-MAD-S 1.6 (with VASP's single points, to correct its pressure), 4 runs (98 to 102 atoms): 5,682 to 9,599 s each on 4 vCPUs (AMD EPYC).", "r²SCAN+rVV10 relaxation in VASP, 6 runs (98 to 102 atoms): 451 to 688 s each on 16 vCPUs (AMD EPYC, Intel Xeon).", "r²SCAN response to a field in VASP, 4 runs (98 to 102 atoms): 1,473 to 4,706 s each on 16 vCPUs (AMD EPYC, Intel Xeon).", "r²SCAN+rVV10 force constants in VASP, 4 runs (98 to 102 atoms): 491 to 785 s each on 16 vCPUs (AMD EPYC, Intel Xeon).", "r²SCAN+rVV10 elastic constants in VASP, 6 runs (98 to 102 atoms): 1,075 to 1,514 s each on 16 vCPUs (AMD EPYC).", "HSE06 levels in VASP, 4 runs (98 to 102 atoms): 180 to 518 s each on 16 vCPUs (AMD EPYC, Intel Xeon).", "r²SCAN optical spectrum in VASP, 4 runs (98 to 102 atoms): 670 to 1,130 s each on 16 vCPUs (AMD EPYC, Intel Xeon).", "melt and quench on the learned potential PET-MAD-S 1.6, 2 runs (102 atoms): 5,418 to 5,732 s each on 4 vCPUs (Intel Xeon)."]}